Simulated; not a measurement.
{"formula": "NH3", "space_group": "P2_13", "property": "electric field gradients and quadrupole couplings", "method": {"name": "r²SCAN+rVV10", "program": "dft", "known_error": "In our tests on 74 crystals, 83 quadrupole couplings of various elements lay typically 10% from the measured ones, and within 25% four times in five, though small ones can be far off."}, "notes": ["The gradients are for atoms at rest. Vzz is the tensor's principal value of largest size. A coupling is the size of eQVzz/h, for the isotope's tabulated quadrupole moment Q (Stone, IAEA, INDC(NDS)-0833, 2021).", "Our tests had no ²H, and no ¹⁴N in a molecule. Where water or a CH₃, NH₃ or NH₄ group turns, a measured coupling is an average, and can be far smaller.", "The remaining notes are on the crystal's structure and ground state.", "One of its competing phases is an azide, and r²SCAN makes azides too stable beside N₂. So an azide can seem stable though the real one would release energy by giving off N₂.", "In a crystal of molecules, the gap in r²SCAN+rVV10 was typically 35 to 45% narrower than by G₀W₀ in our tests."], "values": {"sites": {"N": {"Vzz_1e21_V_per_m2": -7.14, "asymmetry": 0.0, "Vzz_axis": "along ⟨111⟩", "isotope": "14N", "quadrupole_coupling_size_MHz": 3.53, "highest_NQR_line_MHz": 2.65}, "H": {"Vzz_1e21_V_per_m2": 3.46, "asymmetry": 0.12, "isotope": "2H", "quadrupole_coupling_size_MHz": 0.239, "highest_NQR_line_MHz": 0.187}}}, "structure": {"cell": {"a": 4.889}, "sites": [["N", "4a", 0.0337, 0.0337, 0.0337], ["H", "12b", 0.0218, 0.3593, 0.3665]], "relaxed_in": "r²SCAN+rVV10", "starting_structure": "a calculated one from the Materials Project"}, "ground_state": {"method": "r²SCAN+rVV10", "program": "dft", "energy_above_hull_meV_per_atom": 0, "magnetic_order": "none"}, "notes_on_the_results": {"notes": ["Among the atoms of N, Vzz lies along 4 different directions.", "By Löwdin's projections, N's p orbital along the axis of Vzz holds 1.77 electrons, and the two across it 1.32 each on average. These counts move charge from anions to cations, so they compare only between sites with like neighbours, and to about 0.03 electron. In our tests such counts followed large changes of a gradient, but not always those of about 10%."]}, "run_times": {"this_property": ["r²SCAN+rVV10 single point with electric field gradients (16 atoms, 432 k-points): 4 s on 4 vCPUs (AMD EPYC).", "r²SCAN+rVV10 single point (16 atoms, 432 k-points): 7 s on 4 vCPUs (AMD EPYC).", "Together these used 44 vCPU-seconds."]}}